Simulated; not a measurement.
{"formula": "Hf4Ni4Si7", "space_group": "I4/mmm", "property": "orbital make-up of the electronic states", "method": {"name": "r²SCAN, with Löwdin's projections of the states", "program": "our DFT code", "known_error": "In our tests on 61 crystals, our DFT code and VASP agreed within 0.05 eV on a centre and 1 point on a share nine times in ten, but another choice of orbitals often changes a share by 10 to 60% of itself, and typically moves a centre by 0.1 eV, or by 0.3 for an early metal's d and 0.7 for a metal's p."}, "notes": ["Our DFT code projects the states on free atoms' orbitals, made orthogonal by Löwdin's method, and our own script averages over energy, so counts and shares are approximate.", "A shell's centre is the mean energy of the middle 80% of its filled states, over all its element's atoms, and its marks are the means around their 10% and 90% points. Its count includes its share of the bonds, so a formally empty shell has one too.", "Energies are from the Fermi level, and states are counted down to −12 eV, or −17 for Hf 5d and Si 3p. A shell may have gaps between its marks, so its centre is a mean and needn't be a level. Weight in a distant band can pull a mark far out, and the centre too.", "Densities of states are of both spins, and are converged to about 5%, except beside narrow peaks and in dips. Those at the Fermi level are averaged over about 0.1 eV, so beside a steep edge they take in its tail.", "The rest of the states lies in shells that aren't named, such as most elements' outer s, or in no orbital, as between the atoms. Most metals' empty p shells aren't projected on, so their neighbours' counts and shares take in part of that weight.", "These states are calculated without spin–orbit coupling, which would split Hf 5d."], "structure": {"cell": {"a": 12.81, "c": 5.072}, "sites": [["Hf", "8h", 0.3631, 0.3631, 0], ["Hf", "8i", 0.1949, 0, 0], ["Ni", "16k", 0.1471, 0.6471, 0.25], ["Si", "4e", 0, 0, 0.2499], ["Si", "8h", 0.2092, 0.2092, 0], ["Si", "8i", 0.4087, 0, 0], ["Si", "8j", 0.2024, 0.5, 0]], "relaxed_in": "r²SCAN", "starting_structure": "a calculated one from the Materials Project"}, "values": {"filled_shells": {"Hf 5d": {"electrons_per_atom": 3.3, "centre_eV": -2.92, "lower_mark_eV": -7.6, "upper_mark_eV": -0.5}, "Ni 3d": {"electrons_per_atom": 8.9, "centre_eV": -2.88, "lower_mark_eV": -4.8, "upper_mark_eV": -1.2}, "Si 3p": {"electrons_per_atom": 2.9, "centre_eV": -4.4, "lower_mark_eV": -8.7, "upper_mark_eV": -1.5}}, "states_at_the_fermi_level_per_eV_per_atom": 0.4, "mean_states_per_eV_per_atom_in_ranges_from_the_fermi_level": {"−1.5 to 0 eV": 0.49, "−0.3 to 0 eV": 0.53, "0 to 0.3 eV": 0.27, "0 to 1.5 eV": 0.38}, "shares_at_the_fermi_level_percent": {"Hf 5d": 43, "Ni 3d": 29, "Si 3p": 20, "the rest": 8}, "states_at_the_fermi_level_per_eV_per_atom_of_its_element": {"Hf 5d": 0.65, "Ni 3d": 0.44, "Si 3p": 0.17}}, "ground_state": {"method": "r²SCAN", "program": "our DFT code", "energy_above_hull_meV_per_atom": 11, "magnetic_order": "none"}, "notes_on_the_results": {"notes": ["Within 1.5 eV of the Fermi level the density of states, per eV and atom and averaged over about 0.1 eV, is highest (0.65) at the lower end of that range. Within 1.5 eV of the Fermi level it is lowest (0.24) at +0.15 eV."]}, "run_times": {"this_property": ["Our DFT code, r²SCAN single point with density of states (30 atoms, 8×8×8 k-mesh, 14×14×14 k-mesh for the density of states): 5.6 min on 16 vCPUs (AMD EPYC)."]}}